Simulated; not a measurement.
{"formula": "Tl3CrF6", "space_group": "P2_1/c", "property": "magnetic ordering temperature, exchange couplings and magnons", "method": {"name": "r²SCAN+U (U = 1 eV on Cr) fit to collinear orders' energies, with a classical Monte Carlo", "program": "The DFT code and UppASD 6.0.2", "known_error": "On oxides and fluorides with a U it was mostly too low, and came within a quarter of the measured ordering temperature for 7 of 9 in our first test but only 1 of 11 in a second, where it gave 0.1 to 2 times the measured one, and it was far too high for a ferromagnetic iodide."}, "notes": ["These values belong to the calculated collinear order, which may well not be the real one, and another order would have others.", "The couplings are from the energies of collinear orders, with the relaxed crystal held. 17 runs were made, in cells of up to 40 atoms. The k-meshes have 12 to 24 points.", "The Curie–Weiss temperature is much rougher than an ordering temperature, and can have the wrong sign where couplings compete.", "A coupling's neighbours are the number of such pairs that an atom of its first site has, on average.", "With the same couplings, quantum spins S would have mean-field and Curie–Weiss temperatures (S + 1)/S times as large as these classical ones.", "With a U the couplings and magnons may still be too strong. Classical spins order too low, which can hide that in the temperature.", "The values leave out spin–orbit coupling.", "The remaining notes are on the crystal's structure and ground state.", "In our tests on five chlorides and bromides, the gap in r²SCAN with a U was up to 1.5 eV too narrow. We have tested no fluoride, whose gap may be several eV too narrow.", "With spin–orbit coupling a gap in r²SCAN+U is usually too narrow, so it needn't be nearer the real one than the gap without.", "r²SCAN+U can choose the wrong magnetic order, or give one to a crystal that really has none."], "caution": "The crystal's structure or ground state is in some doubt; see the notes after the results.", "values": {"curie_temperature_K": null, "mean_field_temperature_K": null, "curie_weiss_temperature_K": 0.21, "model_keeps_the_order": null, "magnon_bandwidth_meV": null, "mean_spins_with_what_they_induce_μB": {"Cr": 3.0}, "chief_couplings": [{"pair": "Cr–Cr", "distance_Å": 5.91, "neighbours": 2, "J_meV": 0.02}, {"pair": "Cr–Cr", "distance_Å": 6.32, "neighbours": 4, "J_meV": 0.0}, {"pair": "Cr–Cr", "distance_Å": 6.43, "neighbours": 4, "J_meV": 0.0}, {"pair": "Cr–Cr", "distance_Å": 9.0, "neighbours": 2, "J_meV": 0.0}, {"pair": "Cr–Cr", "distance_Å": 9.03, "neighbours": 2, "J_meV": 0.0}]}, "structure": {"cell": {"a": 5.907, "b": 6.792, "c": 10.654, "beta": 122.13}, "sites": [["Tl", "2a", 0, 0, 0], ["Tl", "4e", 0.25, 0.034, 0.7395], ["Cr", "2d", 0.5, 0, 0.5], ["F", "4e", 0.227, 0.653, 0.0013], ["F", "4e", 0.2522, 0.068, 0.2963], ["F", "4e", 0.3837, 0.2225, 0.5621]], "relaxed_in": "r²SCAN+U (U = 1 eV on Cr)", "starting_structure": "a guess, made by putting other elements into another crystal's structure, and relaxing or resizing it with learned potentials"}, "ground_state": {"method": "r²SCAN+U", "program": "dft", "energy_above_hull_meV_per_atom": 0, "magnetic_order": "ferromagnetic", "kind_of_order_is_decided_in_this_method": false}, "notes_on_the_results": {"notes": ["They are fitted to E = −Σ J e·e over pairs of unit vectors, so a positive J favours parallel spins. There are 6 couplings, out to 9.0 Å, which take in those of longer bonds. Of the couplings, 1 is too small to tell from none, and taken as none. The fit has no separate term for one bond within that reach, at 9.00 Å, so its coupling is either missing or taken in by others. The fit misses the energies by 0.00 meV per spin, where those energies span 0.06 meV per spin.", "All of one atom's couplings add up to: Cr +0.05 meV.", "Cooled in UppASD, the model ends in a spiral with a period of about 21 Å, under 0.01 meV per spin below this order. That gain is 8.5% of the cooled state's energy. In that state the Cr–Cr pairs at 6.43 Å that are parallel in this order have a mean cosine of +0.31, and the Cr–Cr pairs at 9.03 Å that are parallel in this order have a mean cosine of −0.90. The gain is under twice what the fit misses its own energies by, so it doesn't show which state is really lower.", "In a classical Monte Carlo (UppASD) the cooled state orders at 0.10 K, against 0.22 K in mean field. Since that state isn't the collinear order that was calculated, neither of its temperatures is given as a value.", "The remaining notes are on the crystal's structure and ground state.", "The magnetic order is undecided, since the lowest states are too close to rank with confidence.", "The gap depends on the order: in r²SCAN+U and on the same k-points, another state, with opposed spins and no net moment, has a gap that is 0.12 eV wider."]}, "run_times": {"this_property": ["r²SCAN+U single point, 16 runs (spin-polarised): from 9 s (40 atoms, 16 k-points) to 36 s (40 atoms, 18 k-points) on 16 vCPUs, summing to 5.6 min.", "r²SCAN+U single point (20 atoms, 24 k-points, spin-polarised): 23 s on 4 vCPUs (Intel Xeon).", "UppASD, classical Heisenberg Monte Carlo temperature scan with the model's ground state (2 spins and 14 couplings per cell, supercells of some thousands of spins): 24 s on 16 vCPUs (AMD EPYC).", "Together these used 98 vCPU-minutes."]}}